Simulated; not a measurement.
{"formula": "Zr3Fe2In3", "space_group": "P-62m", "property": "optical response and colour of a metal", "method": {"name": "r²SCAN", "program": "dft", "known_error": "In our tests on 21 metals, its reflectance near 633 nm missed the measured one by 4 percentage points in the median, but by 19 to 28 in copper, TiN and AuAl₂, and in an earlier test by 38 in VN."}, "notes": ["The spectrum is that of independent particles, without local fields or spin–orbit coupling. The free electrons' damping isn't calculated, but taken as 0.1 eV. The transitions between bands are smeared by 0.1 eV, and their lifetimes, which would smooth peaks and dips, are left out.", "A reflectance is a flat surface's at normal incidence, and the colour is that of its mirror reflection in daylight. They and ε are means over polarisations. The film is free-standing and has that mean ε, and the sunlight is AM1.5G. The sphere is far smaller than the wavelength, and a value for a range is a mean over photon energy.", "These are the figures of the magnetic order that is given, and can change much with that order. The plasma energy and colour can be far off if the moments are false.", "The lowest plasmon is taken as the first energy at which ε₁ rises through zero with an ε₂ under 2, or under 5 if that zero is sharp. The strongest peak of energy loss can lie far higher. Over 8 eV ε₁ often grazes zero, so the plasmon can be many eV wide, and another zero could have counted. Its energy hasn't been tested against measurement.", "The remaining notes are on the crystal's structure and ground state.", "r²SCAN puts the magnetic metals Cr, Fe and Co too low in energy beside many of their compounds, so one that has been made can seem unstable, most of all where that element is among its competing phases.", "r²SCAN can give a metal moments that are too large, or that the real one lacks, and can choose the wrong order."], "values": {"unscreened_plasma_energy_of_free_electrons_eV": 3.04, "least_unscreened_plasma_energy_over_polarisations_eV": 2.21, "polarisation_of_plasmon_and_onset": "along c", "lowest_plasmon_eV": 14.45, "interband_onset_eV": null, "reflectance_percent": {"450 nm": 50, "550 nm": 50, "633 nm": 53, "650 nm": 53}, "permittivity_at_633_nm": {"ε1": 1.2, "ε2": 20}, "interband_ε2": {"0.5 eV": 63, "0.75 eV": 42, "1 eV": 29, "1.25 eV": 32, "1.5 eV": 28, "2 eV": 19, "3 eV": 17, "5 eV": 9.1}, "colour_CIELAB": {"L*": 76, "a*": 0, "b*": 0, "C*": 0}, "sunlight_absorbed_by_an_opaque_piece_percent": 44, "daylight_through_a_10_nm_film_percent": 23, "width_of_hyperbolic_range_eV": 0.0, "absorption_of_a_small_sphere_in_water_um2_per_um3": {"400 to 700 nm": 13, "700 to 1350 nm": 4.7}, "mean_interband_ε2_from_800_to_2500_nm": 36}, "structure": {"cell": {"a": 7.319, "c": 3.378}, "sites": [["Zr", "3f", 0.4232, 0, 0], ["Fe", "2d", "1/3", "2/3", 0.5], ["In", "3g", 0.7644, 0, 0.5]], "relaxed_in": "r²SCAN", "starting_structure": "a calculated one from the Alexandria database"}, "ground_state": {"method": "r²SCAN", "program": "dft", "energy_above_hull_meV_per_atom": 91, "magnetic_order": "ferromagnetic"}, "notes_on_the_results": {"notes": ["The free electrons' plasma energy is 3.04 eV (2.2 across c and 4.2 along c). The plasmon is given for light polarised along c, where the crystal conducts best. That polarisation's ε₁ first rises through zero at 1.05 eV, but with an ε₂ of 23 that is too damped to count as a plasmon. The lowest zero that is sharp, or has little loss, is the plasmon at 14.45 eV.", "For light polarised along c, the ε₂ of the transitions between bands is already over 1 at 0.3 eV, the lowest energy that is looked at, so no onset is given. A clear window, in which it stays under 1 just above the plasmon, is looked for only where the plasmon lies under 5 eV.", "The absorption of a small sphere of it in water has no strong, clear peak between 0.5 and 5 eV, but rises to 58 μm² per μm³ by 5 eV. The sphere's plasmon needs ε₁ near −3.5 and a small ε₂.", "From 0.3 eV, the lowest energy that is looked at, to 1.04 eV, ε₁ is negative for one polarisation and positive for another, and that is the widest of several such stretches. But to count as hyperbolic it has to be larger in size than ε₂ in both, and no such range is 0.05 eV wide. Within that stretch it comes nearest at 0.80 eV, where ε is 12 + 40i across c and −27 + 42i along c."]}, "run_times": {"this_property": ["r²SCAN single point with independent-particle optics (8 atoms, 720 k-points, 128 bands, k·p interpolation between the k-points, spin-polarised): 2.2 min on 4 vCPUs (AMD EPYC)."]}}